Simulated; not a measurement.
{"formula": "Sr4PaN4", "space_group": "C2/m", "property": "band gap", "method": {"name": "HSE06, without phonons or spin–orbit coupling, but for the values that name the coupling", "program": "dft", "known_error": "We have no test on such magnets, and in our tests on 44 magnetic insulators of 3d metals HSE06 missed the measured gap by 0.7 eV on average."}, "notes": ["Whether the gap is direct is judged in the zone of the magnetic cell, which is twice as large as the crystal's primitive cell and folds its bands.", "That is with the moments along c, and is only an estimate, since a magnet's band edges may be other states in the two methods.", "The remaining notes are on the crystal's structure and ground state.", "Few compounds of Pa have been made, so a missing competing phase is likelier than usual.", "r²SCAN+rVV10 can choose the wrong magnetic order, or give one to a crystal that really has none."], "structure": {"cell": {"a": 12.394, "b": 3.688, "c": 9.232, "beta": 120.24}, "sites": [["Sr", "4i", 0.2065, 0, 0.8124], ["Sr", "4i", 0.3908, 0, 0.6183], ["Pa", "2a", 0, 0, 0], ["N", "4i", 0.1775, 0, 0.2613], ["N", "4i", 0.4198, 0, 0.0824]], "relaxed_in": "r²SCAN+rVV10", "starting_structure": "a calculated one from the Alexandria database"}, "values": {"band_gap_eV": 1.39, "gap_type": "indirect", "least_direct_gap_eV": 1.44, "band_gap_with_spin_orbit_eV": 1.38}, "ground_state": {"method": "r²SCAN+rVV10", "program": "dft", "energy_above_hull_meV_per_atom": 41, "band_gap_eV": 1.1, "band_gap_with_spin_orbit_eV": 1.1, "magnetic_order": "antiferromagnetic"}, "notes_on_the_results": {"notes": ["The gap with spin–orbit coupling is HSE06's, less the 0.01 eV that the coupling takes from the gap in r²SCAN+rVV10 on this structure.", "The remaining notes are on the crystal's structure and ground state.", "Each spin is spread over several atoms or lies between them. The spin density's absolute value adds up to 0.78 μB per formula unit, and the moments within atomic spheres, without their signs, to 0.06. The state that counts as parallel spins has a net moment of 1.00 μB per formula unit."]}, "run_times": {"this_property": ["HSE06 single point with band energies (18 atoms, 24 k-points, bands at 6 k-points, spin-polarised): 12 min on 16 vCPUs (Intel Xeon)."]}}